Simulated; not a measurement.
{"material": "amorphous Si₇₇B₁₂Zr₁₁ oxide", "nominal_atomic_percent": {"B": 4.08, "O": 65.99, "Si": 26.19, "Zr": 3.74}, "how_its_cells_were_made": "The learned potential PET-MAD-S 1.6 cooled 6 melts of about 100 atoms (starting temperature 4100 to 4500 K) at 110 to 120 K/ps, with its pressure corrected to DFT's, to 45% of their starting temperature, and then to 300 K in a few ps. VASP, in r²SCAN+rVV10 without spin, then relaxed each glass's atoms and volume at 0 K. Springs kept the hot anions from pairing. So fast a quench leaves more disorder than a real glass has, and the composition may really crystallise or unmix.", "cell": "Number 6 of 6. One cell's values scatter about the glass's.", "atoms_in_the_cell": {"B": 4, "O": 66, "Si": 26, "Zr": 4}, "structure": {"method": "A learned potential's quench, last relaxed in r²SCAN+rVV10 by our DFT code.", "cubic_cell_side_angstrom": 11.399, "positions_angstrom": {"B": [[9.4, 2.93, 3.24], [8.4, 1.96, 6.33], [8.24, 2.96, 10.62], [4.18, 4.15, 6.67]], "O": [[1.42, 5.72, 0.87], [4.28, 7.31, 7.68], [6.6, 8.67, 4.26], [10.69, 2.56, 2.95], [2.56, 3.02, 0.92], [8.62, 1.36, 5.11], [9.46, 5.48, 6.22], [7.1, 10.54, 6.13], [7.11, 5.36, 4.96], [4.36, 0.68, 5.21], [0.06, 5.07, 10.15], [5.22, 4.47, 7.44], [5.3, 5.85, 10.62], [1.12, 1.07, 1.75], [9.8, 7.42, 7.94], [8.37, 1.14, 7.42], [3.87, 2.44, 3.2], [2.01, 2.33, 8.26], [2.55, 5.73, 9.76], [8.39, 6.77, 2.85], [6.79, 11.05, 8.7], [10.88, 2.99, 8.63], [8.34, 2.18, 2.72], [0.86, 7.58, 10.51], [3.52, 7.12, 0.75], [8.18, 3.29, 6.42], [0.24, 2.6, 11.15], [4.12, 0.37, 7.87], [9.02, 9.5, 4.73], [8.42, 1.6, 10.7], [0.05, 1.12, 6.88], [4.33, 7.05, 4.95], [10.73, 7.61, 5.46], [0.67, 0.75, 4.32], [0.51, 5.98, 7.14], [4.34, 3.46, 9.78], [9.04, 9.96, 7.89], [2.3, 0.96, 10.75], [0.76, 3.53, 6.31], [6.97, 3.5, 10.6], [10.31, 11.39, 2.48], [0.03, 9.56, 0.81], [6.23, 2.19, 4.28], [7.64, 8.26, 9.31], [2.33, 7.97, 5.78], [7.44, 10.04, 11.33], [2.97, 4.78, 7.12], [10.33, 7.19, 0.83], [11.24, 10.15, 5.88], [11.27, 9.14, 3.43], [5.55, 8.33, 11.1], [5.11, 3.45, 1.06], [7.24, 11.19, 3.58], [9.29, 3.8, 10.56], [9.19, 3.99, 4.06], [7.84, 7.43, 0.36], [9.09, 9.14, 1.95], [4.14, 3.28, 5.62], [10.04, 8.89, 10.11], [5.29, 1.42, 10.75], [2.32, 7.21, 3.05], [2.18, 11.13, 6.24], [1.92, 5.49, 4.91], [5.73, 6.61, 1.88], [4.34, 9.62, 6.27], [3.43, 4.96, 2.43]], "Si": [[11.03, 8.3, 11.24], [7.13, 8.53, 10.83], [11.39, 1.11, 2.89], [3.91, 8.06, 6.32], [3.78, 11.15, 6.41], [4.65, 2.14, 4.6], [10.56, 9.09, 4.89], [7.56, 1.35, 3.87], [10.47, 6.62, 6.71], [1.52, 1.89, 0.42], [5.09, 6.93, 0.42], [0.69, 0.1, 5.8], [8.44, 4.55, 5.39], [3.73, 3.45, 1.94], [10.84, 3.59, 10.14], [0.57, 2.48, 7.55], [2.64, 6.24, 1.78], [7.48, 9.96, 4.65], [1.26, 6.01, 10.66], [7.85, 10.99, 7.48], [10.54, 9.83, 2.15], [5.44, 3.09, 10.93], [1.5, 4.95, 6.38], [9.15, 8.61, 8.79], [8.91, 7.56, 1.56], [2.66, 6.9, 4.58]], "Zr": [[6.57, 6.79, 3.67], [3.47, 1.59, 9.3], [4.3, 5.64, 8.88], [6.98, 0.31, 10.49]]}}, "density": {"method": "The volume that VASP's r²SCAN+rVV10 gave after the learned potential's quench.", "known_error": "It was 4% from the measured density (root mean square) in 45 oxide glasses and dense films.", "g_per_cm3": 2.46}, "thermal_conductivity": {"method": "Calculated by the harmonic theory of Allen and Feldman, in r²SCAN+rVV10 without spin, by our plane-wave PAW DFT code. That relaxed the cell's atoms again at its volume, to 0.003 eV/Å, and found its force constants by perturbation theory, at 500 eV and Γ. They were interpolated to 4×4×4 wavevectors, with the long-ranged forces of the Born charges. A mode's diffusivity sums its couplings to the others by the heat flux, and we gave that sum's delta function a Gaussian's standard deviation of 1.5 meV, which is four spacings of the lower half of the modes. The modes have Bose–Einstein statistics, and the structure is frozen at every temperature. Anharmonicity, the long free paths of sound waves, any electrons' heat and a film's interfaces are left out.", "known_error": "It usually reads low, and it failed its check on films. For about 55 bulk oxide glasses at room temperature, it gave a median 0.8 of the measured value, and 0.65 to 1.1 for eight in ten. About a quarter of those were measured as diffusivities, which we multiplied by our own heat capacities. For 19 oxide and nitride films the median was 0.8 too, but that range was 0.5 to 1.6, and it predicted the changes between one laboratory's films no better than assuming none. In–Zn and In–Ga–Zn oxides read 0.45 to 0.75, and no oxide of Hf or Zr could be checked. Other temperatures are nearly unchecked, and the cold values can be much lower still, as Si₃N₄'s was at 100 K.", "at_300_k_w_per_m_k": 0.745, "along_x_y_and_z_at_300_k_w_per_m_k": [0.672, 0.795, 0.769], "by_temperature_w_per_m_k": {"100 K": 0.396, "150 K": 0.532, "200 K": 0.625, "250 K": 0.693, "300 K": 0.745, "400 K": 0.818, "500 K": 0.865, "600 K": 0.896}}, "dielectric_response": {"method": "Perturbation theory in r²SCAN+rVV10 by our DFT code, on a shifted 2×2×2 mesh, with the ions' part from the harmonic modes at Γ. One soft mode can dominate that part in a cell.", "known_error": "These weren't themselves checked against measurements. In 356 oxide cells both constants were a median 2% above those of a method in VASP, whose static constant erred by about 25% against measured oxides. That one was 1.6 to 1.8 times too high for five of nine films with much La or Zr, and only 0.4 to 0.6 of the four highest measured constants, those of Nb₂O₅, SrTa₂O₆, LaLuO₃ and a bismuth borate.", "electronic_dielectric_constant": 2.32, "static_dielectric_constant": 4.45, "mean_born_charges_e": {"B": 2.2, "O": -1.68, "Si": 3.28, "Zr": 4.12}}, "run_times": ["r²SCAN+rVV10 relaxation, perturbation theory with a field and Allen–Feldman sums in our DFT code (100 atoms): 486 s on 16 vCPUs (AMD EPYC)."]}